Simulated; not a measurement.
{"formula": "Zr5Ta", "space_group": "Cm", "property": "electric field gradients and quadrupole couplings", "method": {"name": "r²SCAN", "program": "dft", "known_error": "In our tests on 74 crystals, 83 quadrupole couplings of various elements lay typically 10% from the measured ones, and within 25% four times in five, though small ones can be far off."}, "notes": ["The gradients are for atoms at rest. Vzz is the tensor's principal value of largest size. A coupling is the size of eQVzz/h, for the isotope's tabulated quadrupole moment Q (Stone, IAEA, INDC(NDS)-0833, 2021). A site's number counts its element's sites in the structure's order.", "Spin–orbit coupling is left out, which can move the gradients at and beside Ta. In our tests it moved some heavy elements' by next to nothing, and Bi's in Bi₂Se₃ by over half."], "structure": {"cell": {"a": 11.028, "b": 3.571, "c": 7.053, "beta": 105.32}, "sites": [["Zr", "2a", 0, 0, 0], ["Zr", "2a", 0.0248, 0, 0.5822], ["Zr", "2a", 0.319, 0, 0.6869], ["Zr", "2a", 0.3476, 0, 0.2203], ["Zr", "2a", 0.6495, 0, 0.3333], ["Ta", "2a", 0.6902, 0, 0.9099]], "relaxed_in": "r²SCAN", "starting_structure": "a calculated one from the Alexandria database"}, "values": {"sites": {"Zr1": {"Vzz_1e21_V_per_m2": 7.13, "asymmetry": 0.38, "isotope": "91Zr", "quadrupole_coupling_size_MHz": 30.4, "highest_NQR_line_MHz": 8.86}, "Zr2": {"Vzz_1e21_V_per_m2": 8.36, "asymmetry": 0.27, "isotope": "91Zr", "quadrupole_coupling_size_MHz": 35.6, "highest_NQR_line_MHz": 10.5}, "Zr3": {"Vzz_1e21_V_per_m2": 4.43, "asymmetry": 0.01, "isotope": "91Zr", "quadrupole_coupling_size_MHz": 18.8, "highest_NQR_line_MHz": 5.65}, "Zr4": {"Vzz_1e21_V_per_m2": 5.59, "asymmetry": 0.35, "isotope": "91Zr", "quadrupole_coupling_size_MHz": 23.8, "highest_NQR_line_MHz": 6.97}, "Zr5": {"Vzz_1e21_V_per_m2": 5.5, "asymmetry": 0.55, "isotope": "91Zr", "quadrupole_coupling_size_MHz": 23.4, "highest_NQR_line_MHz": 6.67}, "Ta": {"Vzz_1e21_V_per_m2": -7.2, "asymmetry": 0.69, "Vzz_axis": "at 79° to its shortest bond (to Zr)", "isotope": "181Ta", "quadrupole_coupling_size_MHz": 552, "highest_NQR_line_MHz": 112}}}, "ground_state": {"method": "r²SCAN", "program": "dft", "energy_above_hull_meV_per_atom": 109, "magnetic_order": "none"}, "notes_on_the_results": {"notes": ["By Löwdin's projections, Ta's d orbitals hold 4.11 electrons, and dxy + dx²−y² − (dxz + dyz)/2 − dz² is +0.01, with z along the axis of Vzz. These counts move charge from anions to cations, so they compare only between sites with like neighbours, and to about 0.03 electron. A positive imbalance makes Vzz more positive, but uneven p orbitals, which aren't counted, often outweigh it.", "At Zr1, Zr2, Zr3, Zr4 and Zr5, a coarser mesh of k-points may change the gradient by up to a quarter, or by 0.04 × 10²¹ V/m² where it is small."]}, "run_times": {"this_property": ["r²SCAN single point with electric field gradients, 2 runs (6 atoms): 23 s (1,620 k-points) and 29 s (3,240 k-points) on 16 vCPUs (AMD EPYC).", "r²SCAN single point (6 atoms, 800 k-points): 18 s on 16 vCPUs (AMD EPYC).", "Together these used 19 vCPU-minutes."]}}